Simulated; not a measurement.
{"formula": "Mn3PdPt12", "space_group": "P4/mmm", "property": "relaxed structure and formation energy", "method": {"name": "r²SCAN", "program": "our DFT code", "known_error": "On magnetic metals in our tests, it missed measured formation enthalpies by 0.08 eV per atom and volumes by 2% on average. Its competing phases and elements may have used any of our builds. Put on one zero, their energies agreed within 0.13 meV per atom in nine of ten, but about one magnetic run in fifty ended in another state."}, "notes": ["A learned potential took the relaxation's first steps, and DFT finished it. No distortion of lower symmetry was looked for, except any that an order of spins or orbitals brings, so the crystal may be unstable against one.", "The values with spin–orbit coupling rest on a further run, with no atom moved and the spins started along c. All the others leave it out. In our tests on six compounds, our DFT code and VASP differed by 0.01 eV per atom on average in the coupling's effect on the formation energy.", "The hull is built from a list of measured and predicted phases of these elements, in the same method. Most of those were relaxed by a learned potential and then loosely by DFT, which in a few left the potential's cell as it was.", "In our tests the cohesive energies of 22 transition metals missed by 0.4 eV per atom on average, and a compound carries its elements' errors in proportion.", "The states at the Fermi level are averaged over about 0.1 eV.", "A label such as Mn1 counts that element's sites, in the structure's order.", "The formation energy is relative to antiferromagnetic δ-Mn (lower in r²SCAN than its usual form), fcc Pd (ferromagnetic in r²SCAN, unlike the real metal; the moments lower that metal by about 10 meV per Pd atom) and fcc Pt.", "Our list of phases has no other structure of this formula, so none was compared.", "r²SCAN can give a metal moments that are too large, or that the real one lacks, and can choose the wrong order."], "values": {"formation_energy_eV_per_atom": -0.401, "energy_above_hull_meV_per_atom": 0, "cohesive_energy_eV_per_atom": 5.52, "band_gap_eV": 0.0, "states_at_fermi_level_per_eV_per_atom": 0.75, "unenhanced_sommerfeld_coefficient_mJ_per_K2_per_mol_of_atoms": 1.77, "density_g_per_cm3": 18.06, "volume_Å3_per_atom": 15.01, "magnetic_order": "antiferromagnetic", "kind_of_order_is_decided_in_this_method": true, "net_moment_μB_per_formula_unit": 0.0, "formation_energy_with_spin_orbit_eV_per_atom": -0.382, "band_gap_with_spin_orbit_eV": 0.0, "states_at_fermi_level_with_spin_orbit_per_eV_per_atom": 0.8, "dimensions_of_bonding": 3, "is_polar": false, "nearest_neighbours_Å": {"Mn–Pt": 2.75, "Pt–Pt": 2.75, "Pd–Pt": 2.76}, "neighbours": {"Mn1 and Mn2": "12 Pt at 2.75 to 2.77 Å [cuboctahedron]", "Pd": "12 Pt (4 at 2.76 and 8 at 2.80 Å) [cuboctahedron]", "Pt1, Pt3 and Pt4": "4 Mn at 2.76 to 2.77 Å and 8 Pt at 2.75 to 2.77 Å [cuboctahedron]", "Pt2": "4 Pd at 2.76 Å and 8 Pt at 2.80 Å [cuboctahedron]", "Pt5": "2 Mn at 2.75 Å, 8 Pt (2 at 2.75, 4 at 2.76 and 2 at 2.80 Å) and 2 Pd at 2.80 Å [cuboctahedron]"}, "shortest_distances_of_other_pairs_Å": {"Mn–Mn": 3.91, "Pd–Pd": 3.91, "Mn–Pd": 3.94}, "lowest_mixture_of_other_formulas": [{"formula": "Mn2PdPt9", "space_group": "P4/mmm", "share_of_atoms": 0.75, "formation_energy_eV_per_atom": -0.361, "structure_is_from": "Alexandria"}, {"formula": "MnPt3", "space_group": "Pm-3m", "share_of_atoms": 0.25, "formation_energy_eV_per_atom": -0.515, "structure_is_from": "the Materials Project"}], "energy_above_that_mixture_meV_per_atom": -2}, "structure": {"cell": {"a": 3.91, "c": 15.707}, "sites": [["Mn", "1a", 0, 0, 0], ["Mn", "2g", 0, 0, 0.2491], ["Pd", "1b", 0, 0, 0.5], ["Pt", "1c", 0.5, 0.5, 0], ["Pt", "1d", 0.5, 0.5, 0.5], ["Pt", "2h", 0.5, 0.5, 0.2488], ["Pt", "4i", 0, 0.5, 0.1245], ["Pt", "4i", 0, 0.5, 0.3723]], "relaxed_in": "r²SCAN", "before_relaxation": {"source": "a calculated one from the Alexandria database", "space_group": "P4/mmm", "cell": {"a": 3.927, "c": 15.84}, "sites": [["Mn", "1a", 0, 0, 0], ["Mn", "2g", 0, 0, 0.249], ["Pd", "1b", 0, 0, 0.5], ["Pt", "1c", 0.5, 0.5, 0], ["Pt", "1d", 0.5, 0.5, 0.5], ["Pt", "2h", 0.5, 0.5, 0.248], ["Pt", "4i", 0, 0.5, 0.1242], ["Pt", "4i", 0, 0.5, 0.3714]]}}, "notes_on_the_results": {"notes": ["The relaxed crystal is itself among the listed phases, one from Alexandria."]}, "run_times": {"relaxation_and_ground_state": ["The learned potential PET-OMat, first guess at the structure, which DFT may not use (16 atoms): 8 s on 4 vCPUs (AMD EPYC).", "Our DFT code, r²SCAN single point, 5 runs (16 atoms, spin-polarised): from 34 s (32 k-points) to 1.8 min (196 k-points, light settings) on 4 vCPUs (Intel Xeon), summing to 6.0 min.", "Our DFT code, r²SCAN single point, 15 runs (spin-polarised): from 9 s (16 atoms, 256 k-points, light settings) to 1.9 min (32 atoms, 576 k-points) on 16 vCPUs, summing to 10 min.", "Our DFT code, r²SCAN relaxation, 6 runs (spin-polarised): from 14 s (16 atoms, 196 k-points, 5 steps) to 2.7 min (16 atoms, 1,152 k-points, 4 steps) on 16 vCPUs, summing to 6.7 min.", "Our DFT code, r²SCAN single point with band energies (32 atoms, 576 k-points, bands at 77 k-points, spin-polarised): 3.4 min on 16 vCPUs (Intel Xeon).", "Our DFT code, r²SCAN single point with density of states (32 atoms, 64 k-points, 512-point k-mesh for the density of states, spin-polarised): 2.6 min on 16 vCPUs (Intel Xeon).", "Our DFT code, r²SCAN+SOC single point with density of states (32 atoms, 64 k-points, 512-point k-mesh for the density of states): 7.1 min on 16 vCPUs (Intel Xeon).", "Together these used 8.4 vCPU-hours."]}}